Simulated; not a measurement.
{"formula": "RbNa2VO4", "space_group": "I-42m", "property": "relaxed structure and formation energy", "method": {"name": "r²SCAN", "program": "dft", "known_error": "On oxides and halides in our tests, it missed measured formation enthalpies by 0.07 eV per atom and volumes by 1% on average. Its competing phases and elements may have used any of our builds. Put on one zero, their energies agreed within 0.13 meV per atom in nine of ten, but about one magnetic run in fifty ended in another state."}, "notes": ["A learned potential took the relaxation's first steps, and DFT finished it. No distortion of lower symmetry was looked for, except any that an order of spins or orbitals brings, so the crystal may be unstable against one.", "The hull is built from a list of measured and predicted phases of these elements, in the same method. Most of those were relaxed by a learned potential and then loosely by DFT, which in a few left the potential's cell as it was.", "In our tests the cohesive energies of 22 transition metals missed by 0.4 eV per atom on average, and a compound carries its elements' errors in proportion.", "The formation energy is relative to bcc Rb, bcc Na, bcc V and O₂ molecules.", "Our list of phases has no other structure of this formula, so none was compared.", "In a chromate or an alkali metal's vanadate, the gap in r²SCAN can be too wide, as four were by 15 to 23% in our tests."], "structure": {"cell": {"a": 5.791, "c": 7.457}, "sites": [["Rb", "2a", 0, 0, 0], ["Na", "4d", 0, 0.5, 0.25], ["V", "2b", 0, 0, 0.5], ["O", "8i", 0.1715, 0.1715, 0.3673]], "relaxed_in": "r²SCAN", "before_relaxation": {"source": "a calculated one from the Alexandria database", "space_group": "I-42m", "cell": {"a": 5.857, "c": 7.711}, "sites": [["Rb", "2a", 0, 0, 0], ["Na", "4d", 0, 0.5, 0.25], ["V", "2b", 0, 0, 0.5], ["O", "8i", 0.173, 0.173, 0.3694]]}}, "values": {"formation_energy_eV_per_atom": -2.351, "energy_above_hull_meV_per_atom": 8, "cohesive_energy_eV_per_atom": 4.72, "band_gap_eV": 4.25, "gap_is_direct": false, "least_direct_gap_eV": 4.27, "density_g_per_cm3": 3.27, "volume_Å3_per_atom": 15.63, "magnetic_order": "none", "dimensions_of_bonding": 3, "is_polar": false, "nearest_neighbours_Å": {"V–O": 1.72, "Na–O": 2.32, "Rb–O": 2.87}, "neighbours": {"Rb": "8 O (4 at 2.87 and 4 at 3.08 Å) [distorted RbO₈ triangular dodecahedron]", "Na": "4 O at 2.32 Å [NaO₄, with angles of 98 and 136°]", "V": "4 O at 1.72 Å [VO₄ tetrahedron]", "O": "1 V at 1.72 Å, 2 Na at 2.32 Å and 2 Rb at 2.87 and 3.08 Å"}, "shortest_distances_of_other_pairs_Å": {"Rb–Na": 3.44, "Na–V": 3.44, "Rb–V": 3.73, "Na–Na": 3.73}, "lowest_mixture_of_other_formulas": [{"formula": "Na3VO4", "space_group": "Pmn2_1", "share_of_atoms": 0.5, "formation_energy_eV_per_atom": -2.343, "structure_is_from": "the Materials Project"}, {"formula": "Rb2NaVO4", "space_group": "P2_1/m", "share_of_atoms": 0.5, "formation_energy_eV_per_atom": -2.376, "structure_is_by_analogy": true}], "energy_above_that_mixture_meV_per_atom": 8}, "notes_on_the_results": {"notes": ["Through its 4 O, Na shares corners with 4 Na (Na–O–Na 124°) and 4 V. Through its 4 O, V shares corners with 8 Na. That count leaves out Rb.", "The relaxed crystal is itself among the listed phases, one from Alexandria.", "No moments survive from a start with parallel spins.", "The band gap is indirect, from the zone-boundary point k = (0.5, 0.5, 0) to the zone-boundary point k = (0, 0, 1). The least direct gap lies at the zone-boundary point k = (0, 0, 1). Here k is in the reciprocal axes of the conventional cell."]}, "run_times": {"relaxation_and_ground_state": ["The learned potential PET-OMat, first guess at the structure, which DFT may not use (8 atoms): 9 s on 4 vCPUs (AMD EPYC).", "r²SCAN single point, 2 runs (8 atoms): 4 s (75 k-points, spin-polarised) and 6 s (7×7×7 k-mesh) on 4 vCPUs.", "r²SCAN relaxation (8 atoms, 75 k-points, 5 steps): 7 s on 4 vCPUs (AMD EPYC).", "r²SCAN single point with band energies, 2 runs (8 atoms, 75 k-points): 4 s (bands at 8 k-points) and 13 s (bands at 63 k-points) on 4 vCPUs.", "Together these used 2.9 vCPU-minutes."]}}